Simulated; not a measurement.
{"formula": "MgTiO3", "space_group": "R-3", "property": "point defect", "of": {"defect": "Ni on Mg's site"}, "method": {"name": "r²SCAN supercell at one k-point, searched from several starting structures in PBEsol, corrected for its size, and set against HSE06's band edges", "program": "VASP 6.6.1, with our DFT code for the band edges and the permittivity, and pydefect 0.10.1 for the correction", "known_error": "Twenty-nine levels of Ti to Cu, nearly all in tetrahedral semiconductors, were 0.2 eV from measured ones on average, but both in gaps of over 3.5 eV were 0.8 too high; formation energies were 0.5 eV off for Schottky and Frenkel pairs, nearly all in halides, and a like calculation of neutral oxygen vacancies was 0.8 eV off."}, "notes": ["Charges from +4 to −2 were calculated, in a supercell of 80 atoms whose images lie 10.1 Å apart. There, at one mean-value k-point, away from Γ, VASP relaxed 31 defect structures with PBEsol, and then, with r²SCAN, the best at each charge that the defect held. A relaxation stops, often at its first step in the second functional, once it is predicted to gain under 4 meV more in the first or 8 meV in the second, and that gain is counted. One that runs out of steps may have up to 50 meV left. The size correction (after Kumagai and Oba) uses a static permittivity of 12 to 21 by axis.", "Where Ni has a partly filled d or f shell, its levels are less sure, since r²SCAN misplaces such a shell.", "The remaining notes are on the crystal's structure and ground state.", "In a wide-gap oxide of Ti, V, Nb, Ta, Mo or W, the gap in r²SCAN is typically 0 to 15% below the measured edge of absorption, by our tests."], "caution": "Some of these results are doubtful; see the notes after them.", "structure": {"cell": {"a": 5.054, "c": 13.879}, "sites": [["Mg", "6c", 0, 0, 0.1454], ["Ti", "6c", 0, 0, 0.356], ["O", "18f", 0.0177, 0.3717, 0.92]], "relaxed_in": "r²SCAN", "starting_structure": "a measured one from the Crystallography Open Database"}, "values": {"host_band_gap_eV": 5.31, "stable_charges": [4, 2, 1, 0, -1], "further_charges_may_be_stable": true, "transition_levels": [{"charges": "+4/+2", "above_valence_band_eV": 0.34, "below_conduction_band_eV": 4.97}, {"charges": "+2/+1", "above_valence_band_eV": 1.57, "below_conduction_band_eV": 3.74}, {"charges": "+1/0", "above_valence_band_eV": 1.65, "below_conduction_band_eV": 3.66}, {"charges": "0/-1", "above_valence_band_eV": 4.56, "below_conduction_band_eV": 0.75}], "formation_energy_with_fermi_level_at_valence_band_top_eV": {"+4": -3.83, "+3": -2.93, "+2": -3.15, "+1": -1.57, "0": 0.07, "-1": 4.64}, "formation_energy_with_fermi_level_in_mid_gap_eV": 0.07, "growth_for_these_energies": {"favours_the_defect": "most", "chemical_potentials_from_elements_at_0_K_eV": {"Ni": -1.31, "Mg": -5.11}, "in_equilibrium_with": ["solid MgNiTi₂O₆ from the Materials Project"]}, "unpaired_electrons": {"+4": 0, "+2": 0, "+1": 1, "0": 2, "-1": 1}, "capture_of_a_carrier": {"charge_before": 1, "captures": "electron", "zero_phonon_line_eV": 3.66, "relaxation_energy_eV": 0.93, "mean_phonon_energy_meV": 73, "huang_rhys_factor": 12.7, "classical_barrier_to_nonradiative_capture_eV": 2.0, "emission_peak_if_radiative_eV": 2.73, "emission_width_at_300_K_eV": 0.65}}, "ground_state": {"method": "r²SCAN", "program": "our DFT code", "energy_above_hull_meV_per_atom": 0, "magnetic_order": "none"}, "notes_on_the_results": {"notes": ["Aligned by the mean electrostatic potential, HSE06's valence-band top lies 0.72 eV below r²SCAN's, and its conduction-band bottom 0.56 eV above r²SCAN's, whose gap is 4.03 eV with the supercell's settings. Unless it is said below, a deep level stays put while those edges move, so its depth changes by that edge's shift.", "The level (+4/+2) takes more than one electron at once (negative U), and there the charge +3 lies 0.56 eV higher.", "At a charge of 0, with two unpaired electrons and 83% of the atoms' spin on one Ni, it has 6 O at 2.05 to 2.10 Å, where Mg had 6 O at 2.05 to 2.15 Å. At a charge of −1, with one unpaired electron and 64% of the atoms' spin on one Ni, it has 6 O at 2.05 to 2.18 Å, where Mg had 6 O at 2.05 to 2.15 Å. At a charge of +1, with one unpaired electron and 74% of the atoms' spin on one Ni, it has 6 O at 1.93 to 2.10 Å, where Mg had 6 O at 2.05 to 2.15 Å. At a charge of +2, it has 6 O at 1.91 to 1.94 Å, where Mg had 6 O at 2.05 to 2.15 Å. At a charge of −2, it has 6 O at 2.03 to 2.17 Å, where Mg had 6 O at 2.05 to 2.15 Å.", "At a charge of +1 the defect can capture an electron from the conduction-band bottom, which frees 3.66 eV. The atoms then move, by 1.4 amu^½ Å in mass-weighted distance, and give 0.93 eV to phonons, so the emission peaks at 2.73 eV. Of that relaxation, 0.29 eV is the correction for the cell's size, mostly for the ions' polarisation beyond it. The motion and its forces are only those within the cell. By the forces that set off that motion, the phonons' mean energy is 73 meV, and so the Huang–Rhys factor is 13. That makes the band 0.62 eV wide at half its height in the cold, and 0.65 eV at 300 K. The two states' parabolas cross 2.0 eV up, which is the classical barrier to capture without light. Any error in HSE06's gap passes into these energies. Stiff modes rule the phonons' mean energy, so the Huang–Rhys factor is a lower bound. This isn't the light of a transition within Ni's own d or f shells, which wasn't calculated. The electron is taken from its band's edge, though by this method it first traps itself in this crystal, by 0.71 eV, which would lower the zero-phonon line by as much. In our tests in GaN, this method's emission peaks were 0.15 to 0.9 eV too low.", "At a charge of −2, but for the move of the conduction-band bottom to HSE06's, electrons are bound hardly more deeply than in the perfect crystal, if at all, and may lie on the host. So that charge isn't counted. Whether a charge more negative than −1 is stable isn't known, since that turns on an energy that this method can't give.", "These numbers aren't settled, and are only for information. With the Fermi level at the valence-band top, the formation energy came out at 9.88 eV at a charge of −2. Counted from the valence-band top, the runs put the level (−1/−2) at 5.25 eV.", "O₂ is taken as no richer than at 1000 K and 1 bar, and all else is at 0 K. With the Fermi level less than 1.57 eV above the valence-band top, or less than 0.67 eV below the conduction-band bottom, its energy is below zero, so it would form until it had pushed the Fermi level back.", "The level (+4/+2) lies inside r²SCAN's own valence band, and would leave the gap if it moved with that edge to HSE06's. By this method, the last hole at a charge of +4 is bound hardly more deeply, if at all, than one that traps itself in the perfect crystal, which gains 0.70 eV with its self-interaction avoided. So it may belong or pass to the host, and that charge may not be stable. By this method, the last electron at a charge of −1 is bound hardly more deeply, if at all, than one that traps itself in the perfect crystal, which gains 0.71 eV with its self-interaction avoided. So it may belong or pass to the host, and that charge may not be stable. The charge +1 is stable by only 0.04 eV, which is within this method's error, so it may not be stable at all. Its structure at a charge of +4 isn't described here, and may differ by bonds that are broken or made. An electron that might trap itself beside it wasn't sought. Only the nearest neighbours are listed, so longer bonds may be left out. In such a compound of Ti, HSE06's gap may be too wide as well as too narrow, and the levels' depths err with it. The edges' error also passes into the formation energies of charged states, and of those with a shallow or localised carrier."]}, "run_times": {"this_property": ["Our DFT code, r²SCAN single point (10 atoms, 98 k-points): 4 s on 4 vCPUs (AMD EPYC).", "Our DFT code, HSE06 single point with band energies (10 atoms, 4×4×4 k-mesh, bands at 4 k-points): 26 s on 16 vCPUs (AMD EPYC).", "Our DFT code, r²SCAN single point with band energies (10 atoms, 6×6×6 k-mesh, bands at 4 k-points): 7 s on 4 vCPUs (AMD EPYC).", "Our DFT code, r²SCAN DFPT Γ-point phonons, permittivity and Born charges with their ground state (10 atoms, 98 k-points, 98-point k-mesh for the density and further k-points of its own for the field's response): 7 s on 16 vCPUs (AMD EPYC).", "pydefect, finite-size charge corrections, 38 runs: 2 to 3 s each on 4 vCPUs, summing to 86 s.", "Its runs, timed or not, include those on the perfect crystal, and any on an element, but not those behind its hull of competing phases."]}}